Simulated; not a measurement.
{"formula": "CrO3", "space_group": "C2/c", "property": "electric field gradients and quadrupole couplings", "method": {"name": "r²SCAN+rVV10", "program": "dft", "known_error": "In our tests on 74 crystals, 83 quadrupole couplings of various elements lay typically 10% from the measured ones, and within 25% four times in five, though small ones can be far off."}, "notes": ["The gradients are for atoms at rest. Vzz is the tensor's principal value of largest size. A coupling is the size of eQVzz/h, for the isotope's tabulated quadrupole moment Q (Stone, IAEA, INDC(NDS)-0833, 2021). A site's number counts its element's sites in the structure's order.", "The remaining notes are on the crystal's structure and ground state.", "In a chromate or an alkali metal's vanadate, the gap in r²SCAN+rVV10 can be too wide, as four were by 15 to 23% in our tests."], "structure": {"cell": {"a": 9.706, "b": 8.708, "c": 5.738, "beta": 110.39}, "sites": [["Cr", "8f", 0.2136, 0.0931, 0.2355], ["O", "8f", 0.1159, 0.3985, 0.6631], ["O", "8f", 0.1492, 0.0043, 0.4509], ["O", "8f", 0.1515, 0.2612, 0.1923]], "relaxed_in": "r²SCAN+rVV10", "starting_structure": "a calculated one from the Alexandria database"}, "values": {"sites": {"Cr": {"Vzz_1e21_V_per_m2": -2.97, "asymmetry": 0.31, "isotope": "53Cr", "quadrupole_coupling_size_MHz": 10.8, "highest_NQR_line_MHz": 5.48}, "O1": {"Vzz_1e21_V_per_m2": -5.84, "asymmetry": 0.65, "Vzz_axis": "at 69° to its shortest bond (to Cr)", "isotope": "17O", "quadrupole_coupling_size_MHz": 3.61, "highest_NQR_line_MHz": 1.01}, "O2": {"Vzz_1e21_V_per_m2": 5.65, "asymmetry": 0.13, "Vzz_axis": "at 20° to its shortest bond (to Cr)", "isotope": "17O", "quadrupole_coupling_size_MHz": 3.5, "highest_NQR_line_MHz": 1.05}, "O3": {"Vzz_1e21_V_per_m2": -5.88, "asymmetry": 0.3, "Vzz_axis": "at 72° to its shortest bond (to Cr)", "isotope": "17O", "quadrupole_coupling_size_MHz": 3.64, "highest_NQR_line_MHz": 1.07}}}, "ground_state": {"method": "r²SCAN+rVV10", "program": "dft", "energy_above_hull_meV_per_atom": 55, "magnetic_order": "none"}, "notes_on_the_results": {"notes": ["By Löwdin's projections, O1's p orbital along the axis of Vzz holds 1.57 electrons, and the two across it 1.42 each on average; O2's p orbital along the axis of Vzz holds 1.51 electrons, and the two across it 1.65 each on average; O3's p orbital along the axis of Vzz holds 1.61 electrons, and the two across it 1.44 each on average. These counts move charge from anions to cations, so they compare only between sites with like neighbours, and to about 0.03 electron. In our tests an imbalance of under 0.2 electron followed the gradient poorly.", "The remaining notes are on the crystal's structure and ground state.", "Another structure of this formula, one from the Materials Project in space group Ama2, lies 12 meV per atom below the crystal."]}, "run_times": {"this_property": ["r²SCAN+rVV10 single point with electric field gradients (16 atoms, 175 k-points): 9 s on 16 vCPUs (AMD EPYC).", "r²SCAN+rVV10 single point (16 atoms, 175 k-points): 13 s on 16 vCPUs (AMD EPYC).", "Together these used 5.9 vCPU-minutes."]}}